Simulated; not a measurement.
{"formula": "SrPt2Ga2", "space_group": "I4/mmm", "property": "relaxed structure and formation energy", "method": {"name": "r²SCAN", "program": "our DFT code", "known_error": "On alloys and other crystals with few anions or none in our tests, it missed measured formation enthalpies by 0.05 eV per atom and volumes by 1.5% on average. Its competing phases and elements may have used any of our builds. Put on one zero, their energies agreed within 0.13 meV per atom in nine of ten, but about one magnetic run in fifty ended in another state."}, "notes": ["A learned potential took the relaxation's first steps, and DFT finished it. No distortion of lower symmetry was looked for, except any that an order of spins or orbitals brings, so the crystal may be unstable against one.", "The values with spin–orbit coupling rest on a further run, with no atom moved. All the others leave it out. In our tests on six compounds, our DFT code and VASP differed by 0.01 eV per atom on average in the coupling's effect on the formation energy.", "The hull is built from a list of measured and predicted phases of these elements, in the same method. Most of those were relaxed by a learned potential and then loosely by DFT, which in a few left the potential's cell as it was.", "In our tests the cohesive energies of 22 transition metals missed by 0.4 eV per atom on average, and a compound carries its elements' errors in proportion.", "The states at the Fermi level are averaged over about 0.1 eV.", "The formation energy is relative to fcc Sr (ferromagnetic in r²SCAN, unlike the real metal; the moments lower that metal by about 8 meV per Sr atom), fcc Pt and α-Ga."], "values": {"formation_energy_eV_per_atom": -0.9, "energy_above_hull_meV_per_atom": 35, "cohesive_energy_eV_per_atom": 4.67, "band_gap_eV": 0.0, "states_at_fermi_level_per_eV_per_atom": 0.47, "unenhanced_sommerfeld_coefficient_mJ_per_K2_per_mol_of_atoms": 1.11, "density_g_per_cm3": 10.21, "volume_Å3_per_atom": 20.07, "magnetic_order": "none", "formation_energy_with_spin_orbit_eV_per_atom": -0.875, "band_gap_with_spin_orbit_eV": 0.0, "states_at_fermi_level_with_spin_orbit_per_eV_per_atom": 0.45, "dimensions_of_bonding": 3, "is_polar": false, "nearest_neighbours_Å": {"Pt–Ga": 2.54, "Sr–Pt": 3.34}, "neighbours": {"Sr": "8 Pt at 3.34 Å and 8 Ga at 3.46 Å", "Pt": "4 Ga at 2.54 Å, 1 Pt at 2.73 Å and 4 Sr at 3.34 Å", "Ga": "4 Pt at 2.54 Å, 4 Ga at 3.04 Å and 4 Sr at 3.46 Å [distorted cuboctahedron]"}, "lowest_mixture_of_other_formulas": [{"formula": "SrPt3Ga2", "space_group": "P6/mmm", "share_of_atoms": 0.48, "formation_energy_eV_per_atom": -0.947, "structure_is_by_analogy": true}, {"formula": "Sr2Pt3Ga5", "space_group": "Ibam", "share_of_atoms": 0.4, "formation_energy_eV_per_atom": -0.857, "structure_is_from": "Alexandria"}, {"formula": "SrPtGa", "space_group": "P2_13", "share_of_atoms": 0.12, "formation_energy_eV_per_atom": -0.92, "structure_is_from": "Alexandria"}], "energy_above_that_mixture_meV_per_atom": 8}, "structure": {"cell": {"a": 4.302, "c": 10.844}, "sites": [["Sr", "2a", 0, 0, 0], ["Pt", "4e", 0, 0, 0.3739], ["Ga", "4d", 0, 0.5, 0.25]], "relaxed_in": "r²SCAN", "before_relaxation": {"source": "a calculated one from the Alexandria database", "space_group": "I4/mmm", "cell": {"a": 4.323, "c": 11.048}, "sites": [["Sr", "2a", 0, 0, 0], ["Pt", "4e", 0, 0, 0.3756], ["Ga", "4d", 0, 0.5, 0.25]]}}, "notes_on_the_results": {"notes": ["The crystal lies 35 meV per atom above another structure of this formula, one from Alexandria in space group P4/nmm. That structure has a formation energy of −0.935 eV per atom and 19.8 Å³ per atom, and is listed with 10 atoms in its primitive cell. On its own mesh of k-points, that structure's gap is zero in r²SCAN.", "No lower state came from starting with parallel spins."]}, "run_times": {"relaxation_and_ground_state": ["The learned potential PET-MAD, first guess at the structure, which DFT may not use (5 atoms): 11 s on 4 vCPUs (AMD EPYC).", "Our DFT code, r²SCAN single point, 5 runs (5 atoms): from 5 s (400 k-points, light settings) to 9 s (400 k-points, spin-polarised, light settings) on 4 vCPUs (AMD EPYC), summing to 39 s.", "Our DFT code, r²SCAN relaxation (5 atoms, 400 k-points, 5 steps): 13 s on 4 vCPUs (AMD EPYC).", "Our DFT code, r²SCAN single point with band energies (5 atoms, 512 k-points, bands at 199 k-points): 17 s on 4 vCPUs (AMD EPYC).", "Our DFT code, r²SCAN single point with density of states (5 atoms, 243 k-points, 1,944-point k-mesh for the density of states): 10 s on 4 vCPUs (AMD EPYC).", "Our DFT code, r²SCAN+SOC single point with density of states (5 atoms, 243 k-points, 1,944-point k-mesh for the density of states): 15 s on 16 vCPUs (AMD EPYC).", "Together these used 10 vCPU-minutes."]}}